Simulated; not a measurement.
{"formula": "LaPt3In3", "space_group": "P6_3/m", "property": "orbital make-up of the electronic states", "method": {"name": "r²SCAN, with Löwdin's projections of the states", "program": "our DFT code", "known_error": "In our tests on 61 crystals, our DFT code and VASP agreed within 0.05 eV on a centre and 1 point on a share nine times in ten, but another choice of orbitals often changes a share by 10 to 60% of itself, and typically moves a centre by 0.1 eV, or by 0.3 for an early metal's d and 0.7 for a metal's p."}, "notes": ["Our DFT code projects the states on free atoms' orbitals, made orthogonal by Löwdin's method, and our own script averages over energy, so counts and shares are approximate.", "A shell's centre is the mean energy of the middle 80% of its filled states, over all its element's atoms, and its marks are the means around their 10% and 90% points. Its count includes its share of the bonds, so a formally empty shell has one too.", "Energies are from the Fermi level, and states are counted down to −12 eV, or −17 for La 5d, In 5s and In 5p. A shell may have gaps between its marks, so its centre is a mean and needn't be a level. Weight in a distant band can pull a mark far out, and the centre too.", "Densities of states are of both spins, and are converged to about 5%, except beside narrow peaks and in dips. Those at the Fermi level are averaged over about 0.1 eV, so beside a steep edge they take in its tail.", "The rest of the states lies in shells that aren't named, such as most elements' outer s, or in no orbital, as between the atoms. Most metals' empty p shells aren't projected on, so their neighbours' counts and shares take in part of that weight.", "The d shell of La is wide enough to take in part of the neighbours' states, so its weight in the filled states and at the Fermi level can be too high.", "The f shell of La is empty in the free atom, so its count is mixed in from other states, and its weight in the filled states and at the Fermi level depends much on the projection.", "These states are calculated without spin–orbit coupling, which would split In 5p and Pt 5d."], "values": {"filled_shells": {"La 5d": {"electrons_per_atom": 1.9, "centre_eV": -3.5, "lower_mark_eV": -6.6, "upper_mark_eV": -0.6}, "La 4f": {"electrons_per_atom": 0.2, "centre_eV": -2.48, "lower_mark_eV": -4.6, "upper_mark_eV": -0.4}, "Pt 5d": {"electrons_per_atom": 9.0, "centre_eV": -3.44, "lower_mark_eV": -5.0, "upper_mark_eV": -2.1}, "In 5s": {"electrons_per_atom": 1.2, "centre_eV": -5.98, "lower_mark_eV": -8.3, "upper_mark_eV": -1.6}, "In 5p": {"electrons_per_atom": 1.9, "centre_eV": -3.37, "lower_mark_eV": -6.9, "upper_mark_eV": -0.6}}, "states_at_the_fermi_level_per_eV_per_atom": 0.5, "mean_states_per_eV_per_atom_in_ranges_from_the_fermi_level": {"−1.5 to 0 eV": 0.37, "−0.3 to 0 eV": 0.38, "0 to 0.3 eV": 0.44, "0 to 1.5 eV": 0.6}, "shares_at_the_fermi_level_percent": {"In 5p": 37, "Pt 5d": 22, "La 5d": 18, "In 5s": 8, "La 4f": 2, "the rest": 12}, "states_at_the_fermi_level_per_eV_per_atom_of_its_element": {"La 5d": 0.63, "La 4f": 0.08, "Pt 5d": 0.26, "In 5s": 0.094, "In 5p": 0.43}}, "structure": {"cell": {"a": 9.097, "c": 4.509}, "sites": [["La", "2c", "1/3", "2/3", 0.25], ["Pt", "6h", 0.4381, 0.0505, 0.25], ["In", "6h", 0.2994, 0.2498, 0.25]], "relaxed_in": "r²SCAN", "starting_structure": "a calculated one from the Alexandria database"}, "ground_state": {"method": "r²SCAN", "program": "our DFT code", "energy_above_hull_meV_per_atom": 92, "magnetic_order": "none"}, "notes_on_the_results": {"notes": ["Within 1.5 eV of the Fermi level the density of states, per eV and atom and averaged over about 0.1 eV, is highest (0.83) at +1.40 eV. Within 1.5 eV of the Fermi level it is lowest (0.23) at −0.40 eV."]}, "run_times": {"this_property": ["Our DFT code, r²SCAN single point with density of states (14 atoms, 200 k-points, 1,215-point k-mesh for the density of states): 54 s on 16 vCPUs (Intel Xeon)."]}}